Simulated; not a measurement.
{"series": "A radical breaks one of a surface atom's bonds (the etchant: H; the surface: Si₀.₅Ge₀.₅(100)-(2×1), with one X on each dimer atom; the site: atom 52, (*Ge)₂GeX₂; the bond: to *Ge (a back bond); the atom's end groups: X₂; the atom's bonds to the solid: 2; the atom that the radical attacks: the reacting one; the earlier steps: 1 × X₂)", "what_changes": "the halogen X", "about": "These values are gathered from the members' own records, and the series may have further members that aren't given here. A pair of members is compared in the methods that have both. The methods disagree on it if two put it in opposite orders, each by more than any stated margin, and it's otherwise too close to tell if one is within that margin. Signs are counted likewise. A percentage is null where the mean size is within the margin. Agreement between methods doesn't show that they're right.", "quantities": [{"quantity": "the largest rise on the whole way from the reactants to the products, any desorption included, in eV", "methods_and_checks": ["Plane-wave PAW DFT on slabs in the DFT code, with no zero-point terms. A learned potential proposed the structures, r²SCAN+rVV10 converged them, and any other method is a single point on those. For five abstractions of H from silanes and germane by H or Br atoms in the gas, whose measured activation energies are 0.03 to 0.22 eV, r²SCAN+rVV10 and HSE06-D3(BJ) gave no barrier, and CCSD(T) on r²SCAN+rVV10's paths was 67% too low, so all missed our mark. The highest step of one atom's removal didn't predict the measured activation energies of eight whole etches of Si and SiO₂, and missed our mark. Three of those, all by halogens or their atoms, had a stage for which no path to a stable product was found, and the other five were off by 0.8 eV on average (about 80%). RPBE has no dispersion term, so can put a state that dispersion binds, as it does a large adsorbed molecule, far too high. The methods' agreement is therefore also counted without it. A value “on a cluster” is a hybrid's on the slab, corrected to the named method on a cluster that is cut from it, and so isn't independent of that hybrid's."], "members": [{"member": "F", "note": "No saddle was found. Its own record lists a doubt. Its path was found by leading the etchant in along one line, and a free one may react elsewhere first.", "r²SCAN+rVV10": 0.0}, {"member": "Cl", "note": "No saddle was found. Its own record lists a doubt. Its layer is crowded, and the value includes that strain or its relief. Its path was found by leading the etchant in along one line, and a free one may react elsewhere first.", "r²SCAN+rVV10": 0.0}]}, {"quantity": "the reaction energy, in eV", "methods_and_checks": ["Plane-wave PAW DFT on slabs in the DFT code, with no zero-point terms. A learned potential proposed the structures, r²SCAN+rVV10 converged them, and any other method is a single point on those. For five abstractions of H from silanes and germane by H or Br atoms in the gas, whose measured activation energies are 0.03 to 0.22 eV, r²SCAN+rVV10 and HSE06-D3(BJ) gave no barrier, and CCSD(T) on r²SCAN+rVV10's paths was 67% too low, so all missed our mark. The highest step of one atom's removal didn't predict the measured activation energies of eight whole etches of Si and SiO₂, and missed our mark. Three of those, all by halogens or their atoms, had a stage for which no path to a stable product was found, and the other five were off by 0.8 eV on average (about 80%). RPBE has no dispersion term, so can put a state that dispersion binds, as it does a large adsorbed molecule, far too high. The methods' agreement is therefore also counted without it. A value “on a cluster” is a hybrid's on the slab, corrected to the named method on a cluster that is cut from it, and so isn't independent of that hybrid's."], "members": [{"member": "F", "note": "Its own record lists a doubt.", "r²SCAN+rVV10": -1.4, "CCSD(T) on a cluster": -1.3, "HSE06-D3(BJ)": -1.27, "RPBE": -1.33, "ωB97M-V on a cluster": -1.4}, {"member": "Cl", "note": "Its own record lists a doubt. Its layer is crowded, and the value includes that strain or its relief.", "r²SCAN+rVV10": -2.24, "CCSD(T) on a cluster": -2.18, "HSE06-D3(BJ)": -2.14, "rev-vdW-DF2": -2.21, "RPBE": -2.14, "ωB97M-V on a cluster": -2.26}]}]}